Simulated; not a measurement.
{"formula": "Fe2RhPt", "space_group": "P4/mmm", "property": "relaxed structure and formation energy", "method": {"name": "r²SCAN", "program": "dft", "known_error": "On magnetic metals in our tests, it missed measured formation enthalpies by 0.08 eV per atom and volumes by 2% on average. Its competing phases and elements may have used any of our builds. Put on one zero, their energies agreed within 0.13 meV per atom in nine of ten, but about one magnetic run in fifty ended in another state."}, "notes": ["A learned potential took the relaxation's first steps, and DFT finished it. No distortion of lower symmetry was looked for, except any that an order of spins or orbitals brings, so the crystal may be unstable against one.", "The values with spin–orbit coupling rest on a further run, with no atom moved and the spins started along c. All the others leave it out.", "The hull is built from a list of measured and predicted phases of these elements, in the same method. Most of those were relaxed by a learned potential and then loosely by DFT, which in a few left the potential's cell as it was.", "In our tests the cohesive energies of 22 transition metals missed by 0.4 eV per atom on average, and a compound carries its elements' errors in proportion.", "The states at the Fermi level are averaged over about 0.1 eV.", "The formation energy is relative to ferromagnetic bcc Fe, fcc Rh and fcc Pt.", "The relaxed crystal is itself among the listed phases, one from the Materials Project.", "r²SCAN puts the magnetic metals Cr, Fe and Co too low in energy beside many of their compounds, so one that has been made can seem unstable, most of all where that element is among its competing phases. In our tests, the formation energies of CoSb, Co₂P, Zr₂Co, HfCo₂, FeGe, FeSi and Cr₃Si lay about 0.1 to 0.2 eV per atom above measured ones, but those of Pt's alloys with Cr or Fe (CrPt₃, FePt, FePt₃ and Fe₃Pt) lay about as far below.", "r²SCAN can give a metal moments that are too large, or that the real one lacks, and can choose the wrong order."], "structure": {"cell": {"a": 2.791, "c": 6.952}, "sites": [["Fe", "2g", 0, 0, 0.2411], ["Rh", "1c", 0.5, 0.5, 0], ["Pt", "1d", 0.5, 0.5, 0.5]], "relaxed_in": "r²SCAN", "before_relaxation": {"source": "a calculated one from the Alexandria database", "space_group": "P4/mmm", "cell": {"a": 2.719, "c": 7.408}, "sites": [["Fe", "2g", 0, 0, 0.2448], ["Rh", "1c", 0.5, 0.5, 0], ["Pt", "1d", 0.5, 0.5, 0.5]]}}, "values": {"formation_energy_eV_per_atom": -0.257, "energy_above_hull_meV_per_atom": 31, "cohesive_energy_eV_per_atom": 5.37, "band_gap_eV": 0.0, "states_at_fermi_level_per_eV_per_atom": 0.55, "unenhanced_sommerfeld_coefficient_mJ_per_K2_per_mol_of_atoms": 1.3, "density_g_per_cm3": 12.56, "volume_Å3_per_atom": 13.54, "magnetic_order": "antiferromagnetic", "kind_of_order_is_decided_in_this_method": true, "net_moment_μB_per_formula_unit": 0.0, "formation_energy_with_spin_orbit_eV_per_atom": -0.248, "band_gap_with_spin_orbit_eV": 0.0, "states_at_fermi_level_with_spin_orbit_per_eV_per_atom": 0.56, "dimensions_of_bonding": 3, "is_polar": false, "nearest_neighbours_Å": {"Fe–Rh": 2.59, "Fe–Pt": 2.67}, "neighbours": {"Fe": "4 Rh at 2.59 Å, 4 Pt at 2.67 Å and 4 Fe at 2.79 Å [cuboctahedron]", "Rh": "8 Fe at 2.59 Å and 4 Rh at 2.79 Å [cuboctahedron]", "Pt": "8 Fe at 2.67 Å and 4 Pt at 2.79 Å [cuboctahedron]"}, "shortest_distances_of_other_pairs_Å": {"Rh–Pt": 3.48}, "lowest_mixture_of_other_formulas": [{"formula": "FePt", "space_group": "P4/mmm", "share_of_atoms": 0.5, "formation_energy_eV_per_atom": -0.341, "structure_is_from": "the Materials Project"}, {"formula": "FeRh", "space_group": "Pm-3m", "share_of_atoms": 0.5, "formation_energy_eV_per_atom": -0.235, "structure_is_from": "the Materials Project"}], "energy_above_that_mixture_meV_per_atom": 31}, "notes_on_the_results": {"notes": ["Another structure of this formula, one built by analogy with a form of Mn₂RhPt, in space group I4/mmm, lies 23 meV per atom above the crystal."]}, "run_times": {"relaxation_and_ground_state": ["The learned potential PET-OMat, first guess at the structure, which DFT may not use (4 atoms): 6 s on 4 vCPUs (AMD EPYC).", "r²SCAN single point, 19 runs: from 6 s (4 atoms, 588 k-points, light settings) to 32 s (8 atoms, 810 k-points, spin-polarised) on 4 vCPUs (Intel Xeon), summing to 4.4 min.", "r²SCAN relaxation (4 atoms, 726 k-points, spin-polarised, 7 steps): 29 s on 4 vCPUs (Intel Xeon).", "r²SCAN relaxation, 3 runs (spin-polarised, 6 steps): from 17 s (8 atoms, 384 k-points) to 26 s (4 atoms, 3,888 k-points) on 16 vCPUs (Intel Xeon), summing to 62 s.", "r²SCAN single point with band energies (8 atoms, 810 k-points, bands at 205 k-points, spin-polarised): 20 s on 16 vCPUs (Intel Xeon).", "r²SCAN single point with density of states (8 atoms, 216 k-points, 1,728-point k-mesh for the density of states, spin-polarised): 14 s on 16 vCPUs (Intel Xeon).", "r²SCAN+SOC single point with density of states (8 atoms, 216 k-points, 1,728-point k-mesh for the density of states): 39 s on 16 vCPUs (Intel Xeon).", "Together these used 56 vCPU-minutes."]}}